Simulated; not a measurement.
{"formula": "SrCa2Ag2Sn2", "space_group": "R-3m", "property": "electric field gradients and quadrupole couplings", "method": {"name": "r²SCAN", "program": "dft", "known_error": "In our tests on 74 crystals, 83 quadrupole couplings of various elements lay typically 10% from the measured ones, and within 25% four times in five, though small ones can be far off."}, "notes": ["The gradients are for atoms at rest. Vzz is the tensor's principal value of largest size. A coupling is the size of eQVzz/h, for the isotope's tabulated quadrupole moment Q (Stone, IAEA, INDC(NDS)-0833, 2021).", "Spin–orbit coupling is left out, which can move the gradients at and beside Sn. In our tests it moved some heavy elements' by next to nothing, and Bi's in Bi₂Se₃ by over half."], "caution": "Some of these results are doubtful; see the notes after them.", "structure": {"cell": {"a": 4.923, "c": 28.589}, "sites": [["Sr", "3a", 0, 0, 0], ["Ca", "6c", 0, 0, 0.1284], ["Ag", "6c", 0, 0, 0.4092], ["Sn", "6c", 0, 0, 0.2521]], "relaxed_in": "r²SCAN", "starting_structure": "a calculated one from the Alexandria database"}, "values": {"sites": {"Sr": {"Vzz_1e21_V_per_m2": -0.53, "asymmetry": 0.0, "isotope": "87Sr", "quadrupole_coupling_size_MHz": 3.89, "highest_NQR_line_MHz": 0.648}, "Ca": {"Vzz_1e21_V_per_m2": 0.71, "asymmetry": 0.0, "Vzz_axis": "along c", "isotope": "43Ca", "quadrupole_coupling_size_MHz": 0.699, "highest_NQR_line_MHz": 0.15}, "Ag": {"Vzz_1e21_V_per_m2": 15.5, "asymmetry": 0.0}, "Sn": {"Vzz_1e21_V_per_m2": 0.91, "asymmetry": 0.0}}}, "ground_state": {"method": "r²SCAN", "program": "dft", "energy_above_hull_meV_per_atom": 30, "magnetic_order": "none"}, "notes_on_the_results": {"notes": ["At Sr, Ag and Sn, a coarser mesh of k-points may change the gradient by up to a quarter, or by 0.04 × 10²¹ V/m² where it is small."]}, "run_times": {"this_property": ["r²SCAN single point with electric field gradients, 2 runs (7 atoms): 8 s (1,323 k-points) and 19 s (2,646 k-points) on 16 vCPUs (AMD EPYC)."]}}